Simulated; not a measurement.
{"material": "amorphous SiO₂/largely crystalline HfO₂ with an oxide layer of Ti, at 3.6×10¹⁴ cations/cm²", "family": "thinner and thicker dipole layers between amorphous silica and largely crystalline hafnia", "design": {"dopant": "Ti", "codopant": null, "share": 50, "cations": 4}, "added_cations_1e14_per_cm2": {"Ti": 3.63}, "method": "Learned potentials made this structure. NEP89 quenched the two films, and PET-MAD relaxed them, and then, with every mass set to 25 u, melted the middle of the stack at 5000 K, held it at 3200 K for 4.5 ps, cooled it to 1400 K in 9 ps and then to 100 K, and relaxed it. r²SCAN at 500 eV (PAW, Γ point, dipole correction) then relaxed it for up to 12 steps, towards 0.12 eV/Å. Atoms tagged 0 stayed where the potentials put them, and those tagged 2 moved as one body. The undoped stacks' and crystalline oxides' values were calculated beforehand in the DFT code, with the same PAW files. A threshold shift is the vacuum step of a blank, which is the same stack with a layer of HfO₂, less this stack's. The blank's layer has as many cations as this one. What HSE06 adds to the blank is taken from a blank with eight. No cell was tested for whether bonds still join the silica to the hafnia.", "check_against_measurements": "At this dose the method failed its check. With La, Al and Y, mean shifts from the blank were 0.165 V off, where predicting no shift gives 0.166, though the three came out in the measured order. From the stack with no layer, which wasn't the check's zero, they were 0.05 V off. The measured values were interpolated or scaled from other doses, and the other elements and quantities are unchecked at this one. Measured with Ti alone, in other stacks: about +0.25 V for 1 nm of its oxide (Maeng et al., Applied Physics Letters 96, 082905, 2010).", "limits": "There is no silicon channel, gate metal or fixed charge, and the layer was put at the interface by hand. The potentials have no explicit long-range electrostatics. PET-MAD's energies favour large dipoles more than r²SCAN's do, so it probably exaggerates differences between layers. The slab's free faces can set its gap. The melt's height is fixed by an assumed volume for each oxide, which the added thickness mostly repeats.", "note": "This is one small glass. Its step scatters from glass to glass by 0.6 to 1.2 V, depending on the layer, so only the mean of many is a prediction. A state's shares are as the DFT code divides it among the atoms, and another division would give other shares.", "zero_of_the_shifts": "The blank only adds HfO₂ to HfO₂, which should shift nothing, yet its vacuum step lies 0.21 ± 0.05 V from that of the stack with no layer, for an unknown cause. So the zero of these shifts is unsure by about that much, and those from the blank were mostly more negative than the measured ones. This layer's mean shift is negative from the blank and positive from the stack with no layer, so the calculation doesn't show which way it moves a threshold.", "threshold_shift_of_all_cells_V": {"mean": -0.083, "standard_error": 0.065, "cells": 126, "mean_from_the_stack_with_no_layer": 0.122}, "r2SCAN": {"vacuum_step_hafnia_less_silica_eV": -1.257, "slab_gap_eV": 3.21, "highest_filled_state_shares": {"O": 0.95, "Si": 0.0, "Hf": 0.05, "Ti": 0.0}, "lowest_empty_state_shares": {"O": 0.19, "Si": 0.01, "Hf": 0.03, "Ti": 0.77}, "threshold_shift_V": 0.579, "largest_force_left_eV_per_angstrom": 0.116, "dopants": {"Ti": {"effective_coordination_number": 4.22, "oxygen_bond_angstrom": 1.869, "share_of_its_oxygens_on_Si": 0.37, "share_of_its_oxygens_on_Hf": 0.74}}, "Si_O_Si_bridges": 45, "oxygens_on_one_Si": 7, "O_O_bonds": 0}, "structure_from_the_learned_potentials": {"cell_angstrom": [10.5, 10.5, 28.0], "elements": "O Si O Si O O O O O O Si O Si O O O O Si O Si O O O Si O O Si O O O O Si Si Si O O Si O Si O O O O O O O Si Si Si O Si O Si Si O Si O O O O Si O Si Si O O O O O O Si O O Hf O O O O O O O Hf O O Hf O O Hf Hf Hf Hf O O O O O Hf O O O O O Hf O Hf Hf Hf O Hf O Hf Hf O O O Hf O Hf Hf O O O O Hf O O O O O O Hf O O Hf O O Hf O O Hf Hf O O O O O Ti O O O Ti Ti O O O Ti", "tags": "100011000101101101011011100110011111000111001110001001111000010000000100112112122211122211122211212112212121122112112112212212222112221121122211111111111111", "positions_angstrom": [[1.014, 3.794, 9.63], [8.499, 0.38, 6.574], [6.005, 5.307, 8.166], [9.253, 5.872, 7.109], [6.607, 2.048, 12.21], [6.744, 3.711, 10.242], [2.183, 1.842, 8.355], [8.112, 10.235, 8.017], [0.698, 2.908, 6.435], [6.323, 9.08, 9.698], [9.8, 2.844, 7.282], [10.164, 5.736, 10.683], [1.008, 2.197, 9.39], [5.594, 0.103, 7.548], [2.229, 4.912, 11.53], [7.741, 10.006, 11.653], [1.512, 9.627, 8.024], [7.012, 8.608, 11.131], [10.091, 1.973, 8.618], [9.353, 7.012, 10.015], [4.274, 4.386, 9.739], [7.318, 10.379, 5.562], [6.816, 1.098, 9.798], [3.81, 5.025, 11.178], [4.759, 7.718, 18.681], [7.854, 5.862, 6.277], [1.434, 7.113, 6.26], [0.078, 10.273, 12.374], [2.852, 8.461, 9.952], [1.994, 0.681, 5.994], [9.397, 4.352, 7.648], [0.226, 8.66, 12.03], [0.01, 1.543, 12.008], [0.729, 4.534, 11.027], [9.894, 8.214, 13.372], [3.772, 9.199, 12.337], [5.011, 2.874, 6.359], [5.503, 6.865, 6.059], [4.252, 7.87, 6.067], [7.924, 7.309, 10.738], [1.636, 7.875, 12.161], [1.115, 1.417, 10.794], [9.069, 6.907, 8.373], [4.816, 9.271, 5.351], [10.205, 8.324, 10.52], [4.004, 6.639, 11.396], [6.312, 3.602, 11.813], [2.5, 8.381, 8.415], [2.096, 2.129, 6.75], [8.59, 2.023, 6.552], [3.11, 8.012, 11.479], [5.71, 4.23, 5.778], [5.738, 3.947, 9.043], [7.897, 4.915, 13.947], [7.372, 4.582, 12.492], [7.548, 1.067, 11.252], [0.191, 3.438, 12.137], [1.685, 7.072, 7.88], [0.053, 6.23, 6.141], [9.991, 10.393, 6.268], [1.025, 9.971, 6.494], [4.818, 4.151, 12.159], [6.66, 10.376, 8.73], [6.28, 5.552, 6.566], [3.852, 8.416, 7.534], [5.303, 1.534, 5.477], [3.381, 3.003, 6.325], [5.571, 2.79, 7.904], [1.128, 8.597, 5.665], [9.027, 1.676, 11.348], [5.718, 0.02, 5.925], [2.946, 6.941, 5.574], [1.674, 3.952, 14.705], [6.594, 1.582, 15.285], [6.458, 9.163, 20.829], [6.488, 8.032, 17.057], [8.375, 0.795, 14.757], [6.455, 3.916, 20.83], [5.039, 2.855, 15.884], [8.208, 3.59, 22.641], [8.208, 8.842, 22.642], [4.706, 5.031, 21.124], [7.59, 6.379, 14.481], [1.406, 0.163, 18.884], [8.168, 4.164, 16.981], [9.956, 9.165, 20.826], [1.214, 1.148, 22.589], [8.206, 10.279, 21.116], [9.835, 6.613, 18.479], [3.08, 1.382, 18.504], [9.458, 6.989, 15.023], [9.96, 1.19, 20.635], [4.708, 1.148, 22.588], [2.954, 3.918, 20.831], [7.467, 2.339, 17.276], [0.562, 10.26, 15.536], [4.708, 10.278, 21.117], [4.74, 10.48, 18.953], [1.205, 3.588, 22.649], [8.858, 8.867, 15.568], [6.278, 0.096, 16.788], [6.457, 6.441, 20.639], [2.956, 7.694, 22.22], [8.326, 5.009, 18.933], [2.956, 2.441, 22.216], [1.456, 4.582, 16.618], [9.957, 2.444, 22.217], [3.352, 5.369, 16.844], [1.352, 9.585, 17.223], [1.202, 8.841, 22.643], [1.207, 5.029, 21.123], [8.126, 9.076, 17.475], [7.581, 3.652, 14.948], [2.959, 1.194, 20.629], [8.023, 10.472, 18.913], [3.15, 6.503, 18.544], [4.702, 3.588, 22.644], [6.442, 6.522, 18.474], [4.646, 9.111, 17.104], [9.96, 3.913, 20.83], [8.2, 1.151, 22.586], [1.182, 5.568, 18.73], [1.213, 6.401, 22.593], [1.205, 10.281, 21.116], [8.113, 7.669, 18.957], [2.961, 6.444, 20.636], [2.955, 9.169, 20.834], [9.956, 6.44, 20.639], [8.208, 6.4, 22.594], [8.686, 6.217, 16.828], [6.423, 1.198, 18.56], [6.455, 1.191, 20.63], [4.708, 8.838, 22.642], [6.458, 7.692, 22.221], [2.483, 3.048, 17.591], [6.196, 8.232, 12.464], [9.957, 7.696, 22.218], [4.69, 5.218, 19.031], [2.673, 8.125, 17.41], [6.455, 2.443, 22.214], [8.209, 5.03, 21.121], [4.707, 6.398, 22.598], [10.212, 8.504, 17.853], [4.861, 2.556, 18.562], [4.53, 8.578, 15.185], [10.086, 3.645, 16.216], [4.613, 3.908, 17.242], [5.613, 0.374, 14.075], [3.159, 0.144, 16.914], [9.567, 5.055, 13.93], [0.08, 3.463, 14.267], [5.092, 9.214, 13.604], [0.577, 6.354, 16.124], [0.045, 1.67, 13.677], [6.258, 4.94, 17.122], [9.738, 10.205, 14.352]]}, "structure_after_r2SCAN": {"cell_angstrom": [10.5, 10.5, 28.0], "elements": "O Si O Si O O O O O O Si O Si O O O O Si O Si O O O Si O O Si O O O O Si Si Si O O Si O Si O O O O O O O Si Si Si O Si O Si Si O Si O O O O Si O Si Si O O O O O O Si O O Hf O O O O O O O Hf O O Hf O O Hf Hf Hf Hf O O O O O Hf O O O O O Hf O Hf Hf Hf O Hf O Hf Hf O O O Hf O Hf Hf O O O O Hf O O O O O O Hf O O Hf O O Hf O O Hf Hf O O O O O Ti O O O Ti Ti O O O Ti", "tags": "100011000101101101011011100110011111000111001110001001111000010000000100112112122211122211122211212112212121122112112112212212222112221121122211111111111111", "positions_angstrom": [[1.043, 3.802, 9.601], [8.499, 0.38, 6.574], [6.005, 5.307, 8.166], [9.253, 5.872, 7.109], [6.694, 2.052, 12.22], [6.777, 3.694, 10.21], [2.183, 1.842, 8.355], [8.112, 10.235, 8.017], [0.698, 2.908, 6.435], [6.344, 9.059, 9.671], [9.8, 2.844, 7.282], [10.222, 5.74, 10.675], [1.013, 2.207, 9.374], [5.594, 0.103, 7.548], [2.28, 4.87, 11.535], [7.768, 9.972, 11.636], [1.512, 9.627, 8.024], [7.052, 8.584, 11.086], [10.091, 1.973, 8.618], [9.406, 7.002, 9.993], [4.286, 4.36, 9.749], [7.318, 10.379, 5.562], [6.832, 1.082, 9.814], [3.862, 5.002, 11.192], [5.064, 7.57, 18.555], [7.854, 5.862, 6.277], [1.434, 7.113, 6.26], [0.186, 10.225, 12.31], [2.881, 8.453, 9.943], [1.994, 0.681, 5.994], [9.397, 4.352, 7.648], [0.304, 8.618, 11.96], [0.087, 1.506, 11.973], [0.778, 4.528, 11.008], [9.982, 8.174, 13.301], [3.796, 9.174, 12.327], [5.011, 2.874, 6.359], [5.503, 6.865, 6.059], [4.252, 7.87, 6.067], [7.996, 7.306, 10.729], [1.69, 7.804, 12.123], [1.174, 1.405, 10.756], [9.069, 6.907, 8.373], [4.816, 9.271, 5.351], [10.278, 8.317, 10.45], [4.048, 6.614, 11.375], [6.398, 3.607, 11.79], [2.5, 8.381, 8.415], [2.096, 2.129, 6.75], [8.59, 2.023, 6.552], [3.162, 7.984, 11.458], [5.71, 4.23, 5.778], [5.738, 3.947, 9.043], [8.104, 4.88, 13.843], [7.508, 4.57, 12.411], [7.599, 1.038, 11.25], [0.229, 3.408, 12.083], [1.685, 7.072, 7.88], [0.053, 6.23, 6.141], [9.991, 10.393, 6.268], [1.025, 9.971, 6.494], [4.914, 4.167, 12.161], [6.66, 10.376, 8.73], [6.28, 5.552, 6.566], [3.852, 8.416, 7.534], [5.303, 1.534, 5.477], [3.381, 3.003, 6.325], [5.571, 2.79, 7.904], [1.128, 8.597, 5.665], [9.089, 1.62, 11.349], [5.718, 0.02, 5.925], [2.946, 6.941, 5.574], [1.864, 3.922, 14.58], [6.772, 1.471, 15.128], [6.776, 9.014, 20.679], [6.792, 7.978, 16.984], [8.541, 0.688, 14.585], [6.773, 3.767, 20.68], [5.278, 2.798, 15.696], [8.526, 3.441, 22.491], [8.526, 8.693, 22.492], [5.024, 4.882, 20.974], [7.788, 6.341, 14.383], [1.695, 0.04, 18.745], [8.422, 4.031, 16.862], [10.274, 9.015, 20.676], [1.532, 0.999, 22.439], [8.524, 10.13, 20.966], [10.171, 6.454, 18.293], [3.365, 1.259, 18.368], [9.637, 6.908, 14.965], [10.278, 1.041, 20.485], [5.026, 0.999, 22.438], [3.272, 3.768, 20.681], [7.727, 2.22, 17.122], [0.802, 10.158, 15.422], [5.026, 10.129, 20.967], [5.034, 10.347, 18.818], [1.523, 3.439, 22.499], [9.104, 8.794, 15.514], [6.464, 0.043, 16.635], [6.775, 6.292, 20.489], [3.274, 7.545, 22.07], [8.653, 4.845, 18.781], [3.274, 2.292, 22.066], [1.726, 4.436, 16.523], [10.275, 2.295, 22.067], [3.609, 5.247, 16.691], [1.645, 9.477, 17.089], [1.52, 8.692, 22.493], [1.525, 4.88, 20.973], [8.47, 8.941, 17.441], [7.867, 3.585, 14.812], [3.277, 1.045, 20.478], [8.32, 10.386, 18.772], [3.448, 6.366, 18.413], [5.02, 3.439, 22.494], [6.77, 6.406, 18.326], [4.934, 8.993, 17.019], [10.278, 3.764, 20.68], [8.518, 1.002, 22.436], [1.501, 5.395, 18.625], [1.531, 6.252, 22.442], [1.523, 10.131, 20.965], [8.45, 7.513, 18.863], [3.279, 6.295, 20.486], [3.273, 9.02, 20.684], [10.274, 6.291, 20.489], [8.526, 6.251, 22.444], [8.833, 6.146, 16.724], [6.697, 1.085, 18.411], [6.773, 1.042, 20.48], [5.026, 8.689, 22.492], [6.776, 7.543, 22.071], [2.724, 2.914, 17.46], [6.217, 8.146, 12.382], [10.275, 7.547, 22.068], [4.984, 5.078, 18.879], [2.948, 8.013, 17.338], [6.773, 2.294, 22.064], [8.527, 4.881, 20.971], [5.025, 6.248, 22.448], [10.526, 8.385, 17.758], [5.132, 2.428, 18.382], [4.733, 8.421, 15.123], [10.338, 3.537, 16.124], [4.89, 3.815, 17.088], [5.739, 0.272, 13.967], [3.437, 0.035, 16.78], [9.78, 5.05, 13.838], [0.256, 3.418, 14.189], [5.166, 9.129, 13.542], [0.719, 6.223, 16.206], [0.24, 1.628, 13.621], [6.53, 4.824, 16.977], [9.934, 10.111, 14.28]]}, "run_times": ["melt and quench of 2 cells with the learned potential PET-MAD, 64 runs (156 atoms): 2,020 to 5,730 s each on 4 vCPUs (AMD EPYC, Intel Xeon).", "r²SCAN relaxation, 128 runs (156 atoms): 102 to 724 s each on 16 vCPUs (AMD EPYC, Intel Xeon).", "HSE06 single point, 4 runs (156 atoms): 364 to 575 s each on 16 vCPUs (AMD EPYC)."]}